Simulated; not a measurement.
{"formula": "Na2PbNiF8", "space_group": "Cmmm", "property": "altermagnetism and spin splitting", "method": {"name": "r²SCAN+U (U = 2.4 eV on Ni)", "program": "dft", "known_error": "Its classing of a given order agreed with a second analysis for all 137 antiferromagnets in our tests, so it is as sure as the calculated order and structure."}, "notes": ["These values belong to the calculated collinear order, which may well not be the real one, and another order would have others.", "In the calculated order, spins are opposed in half of the Ni–Ni pairs at 5.04 Å and in all at 6.58 Å. The real crystal's pattern can be another.", "The values leave out spin–orbit coupling.", "The remaining notes are on the crystal's structure and ground state.", "In our tests on five chlorides and bromides, the gap in r²SCAN with a U was up to 1.5 eV too narrow. We have tested no fluoride, whose gap may be several eV too narrow.", "r²SCAN+U can choose the wrong magnetic order, or give one to a crystal that really has none."], "caution": "The crystal's structure or ground state is in some doubt; see the notes after the results.", "values": {"is_altermagnet": false, "largest_spin_moment_within_a_sphere_μB": 1.72}, "structure": {"cell": {"a": 6.957, "b": 7.292, "c": 6.584}, "sites": [["Na", "4k", 0, 0, 0.2708], ["Pb", "2b", 0.5, 0, 0], ["Ni", "2c", 0.5, 0, 0.5], ["F", "4g", 0.2046, 0, 0], ["F", "4h", 0.2278, 0, 0.5], ["F", "8n", 0, 0.3177, 0.2468]], "relaxed_in": "r²SCAN+U (U = 2.4 eV on Ni)", "starting_structure": "a calculated one from the Alexandria database"}, "ground_state": {"method": "r²SCAN+U", "program": "dft", "energy_above_hull_meV_per_atom": 68, "magnetic_order": "antiferromagnetic", "kind_of_order_is_decided_in_this_method": false}, "notes_on_the_results": {"notes": ["It isn't an altermagnet, since a translation takes one spin's atoms to the other's, which makes the two spins' bands the same at every k-point. None of the orders that were searched is one.", "The remaining notes are on the crystal's structure and ground state.", "The crystal's relaxation began in space group P2/m with 12 atoms in the primitive cell, and ended within 0.03 Å of the higher symmetry of space group Cmmm.", "The magnetic order is undecided, since the lowest states are too close to rank with confidence."]}}